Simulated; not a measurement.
{"material": "amorphous Hf₄₆Zr₃₄Mg₁₂Sr₈ oxynitride with 6% N", "nominal_atomic_percent": {"Hf": 16.74, "Mg": 4.37, "N": 3.82, "O": 59.79, "Sr": 2.91, "Zr": 12.37}, "how_its_cells_were_made": "The learned potential PET-MAD-S 1.6 cooled 6 melts of about 102 atoms (starting temperature 4400 to 4500 K) at 97 to 300 K/ps, with its pressure corrected to DFT's, to 45% of their starting temperature, and then to 300 K in a few ps. VASP, in r²SCAN+rVV10 without spin, then relaxed each glass's atoms and volume at 0 K. Springs kept the hot anions from pairing. So fast a quench leaves more disorder than a real glass has, and the composition may really crystallise or unmix.", "cells": 6, "density": {"method": "The volume that VASP's r²SCAN+rVV10 gave after the learned potential's quench.", "known_error": "It was 4% from the measured density (root mean square) in 45 oxide glasses and dense films.", "g_per_cm3": 7.18}, "thermal_conductivity": {"method": "Calculated by the harmonic theory of Allen and Feldman, in r²SCAN+rVV10 without spin, by our plane-wave PAW DFT code. That relaxed each cell's atoms again at its volume, to 0.003 eV/Å, and found its force constants by perturbation theory, at 500 eV and Γ. They were interpolated to 4×4×4 wavevectors, with the long-ranged forces of the Born charges. A mode's diffusivity sums its couplings to the others by the heat flux, and we gave that sum's delta function a Gaussian's standard deviation of 1.1 meV, which is four spacings of the lower half of the modes. The modes have Bose–Einstein statistics, and the structure is frozen at every temperature. Anharmonicity, the long free paths of sound waves, any electrons' heat and a film's interfaces are left out.", "known_error": "It usually reads low, and it failed its check on films. For about 55 bulk oxide glasses at room temperature, it gave a median 0.8 of the measured value, and 0.65 to 1.1 for eight in ten. About a quarter of those were measured as diffusivities, which we multiplied by our own heat capacities. For 19 oxide and nitride films the median was 0.8 too, but that range was 0.5 to 1.6, and it predicted the changes between one laboratory's films no better than assuming none. In–Zn and In–Ga–Zn oxides read 0.45 to 0.75, and no oxide of Hf or Zr could be checked. Other temperatures are nearly unchecked, and the cold values can be much lower still, as Si₃N₄'s was at 100 K.", "numerical_tests": "In tests on three to fourteen oxide cells each, other k-points, a higher cutoff or HSE06 moved the value at 300 K by under 2%. Twice the atoms moved Al₂O₃'s by 2%, and SiO₂'s by −1 ± 8%. VASP's force constants, with our own sum, agreed within 3% in two cells.", "cautions": ["Some of these results are doubtful; see the notes after them."], "at_300_k_w_per_m_k": 0.857, "its_standard_error_over_the_cells": 0.02, "by_cell_at_300_k_w_per_m_k": {"1": 0.782, "2": 0.866, "3": 0.829, "4": 0.868, "5": 0.893, "6": 0.904}, "thermal_diffusivity_at_300_k_mm2_per_s": 0.344, "by_temperature_w_per_m_k": {"100 K": 0.419, "150 K": 0.586, "200 K": 0.708, "250 K": 0.796, "300 K": 0.857, "400 K": 0.932, "500 K": 0.974, "600 K": 0.998}, "notes_on_the_results": {"cautions": ["In cell 4, some interpolated modes away from Γ are imaginary, and are left out."]}}, "minimum_thermal_conductivity": {"method": "Cahill and Pohl's formula, for comparison, with the speeds of sound from Voigt's averages of VASP's r²SCAN+rVV10 elastic constants. For those a learned potential proposed how the ions follow a strain.", "known_error": "For about 75 oxides and nitrides, the value at 300 K was a median 1.0 times the measured one, and 0.7 to 1.6 for eight in ten. Such cells' Young's moduli average about a fifth under the measured ones, so the speeds are probably a tenth low.", "longitudinal_and_transverse_speeds_km_per_s": [5.18, 2.67], "at_300_k_w_per_m_k": 0.95, "at_high_temperature_w_per_m_k": 1.1}, "thermodynamics": {"method": "Our harmonic sums over the same r²SCAN+rVV10 modes of our DFT code, at constant volume.", "known_error": "They weren't checked against measurements. They leave out anharmonicity, expansion, the glass transition and the configurational entropy.", "heat_capacity_j_per_g_k": {"100 K": 0.142, "150 K": 0.216, "200 K": 0.274, "250 K": 0.316, "300 K": 0.347, "400 K": 0.386, "500 K": 0.407, "600 K": 0.42}, "vibrational_entropy_at_300_k_j_per_k_and_mole_of_atoms": 20.0, "zero_point_energy_mev_per_atom": 66.6}, "vibrations": {"method": "Our sums over the same harmonic r²SCAN+rVV10 modes and Allen–Feldman diffusivities of our DFT code, with the cells pooled. A participation ratio is 1 where all atoms share a mode's energy equally.", "known_error": "They weren't checked against measurements. In four cells of various glasses, VASP's wavenumbers agreed within about 5 cm⁻¹ (root mean square). So small a cell describes the lowest band poorly, and overstates a localised mode's participation ratio.", "columns": ["per cent of the modes", "their mean diffusivity in mm²/s", "per cent of the conductivity at 300 K", "their mean participation ratio at Γ", "per cent of the infrared intensity at Γ, by the Born charges of every cell"], "by_wavenumber_per_cm": {"0 to 50": [1.6, 0.886, 5.3, 0.18, 0.2], "50 to 100": [7.5, 0.502, 14.2, 0.22, 1.0], "100 to 150": [10.0, 0.401, 14.7, 0.25, 2.0], "150 to 200": [8.7, 0.359, 11.2, 0.34, 3.6], "200 to 250": [8.3, 0.318, 9.1, 0.37, 7.7], "250 to 300": [7.9, 0.299, 7.8, 0.38, 11.7], "300 to 350": [7.5, 0.289, 6.7, 0.37, 12.6], "350 to 400": [7.3, 0.306, 6.6, 0.36, 12.8], "400 to 450": [7.6, 0.317, 6.6, 0.35, 14.7], "450 to 500": [7.4, 0.3, 5.6, 0.34, 12.1], "500 to 550": [6.7, 0.278, 4.3, 0.31, 7.8], "550 to 600": [5.6, 0.259, 3.1, 0.29, 6.0], "600 to 650": [3.8, 0.227, 1.6, 0.25, 3.2], "650 to 700": [3.3, 0.258, 1.4, 0.28, 1.5], "700 to 750": [3.5, 0.228, 1.2, 0.22, 1.5], "750 to 800": [2.3, 0.128, 0.4, 0.13, 1.0], "800 to 850": [0.9, 0.071, 0.1, 0.06, 0.6], "850 to 900": [0.1, 0.071, 0.0, 0.02, 0.1]}}, "dielectric_response": {"method": "Perturbation theory in r²SCAN+rVV10 by our DFT code, on a shifted 2×2×2 mesh, with the ions' part from the harmonic modes at Γ. One soft mode can dominate that part in a cell, so these are medians over every cell.", "known_error": "These weren't themselves checked against measurements. In 356 oxide cells both constants were a median 2% above those of a method in VASP, whose static constant erred by about 25% against measured oxides. That one was 1.6 to 1.8 times too high for five of nine films with much La or Zr, and only 0.4 to 0.6 of the four highest measured constants, those of Nb₂O₅, SrTa₂O₆, LaLuO₃ and a bismuth borate.", "electronic_dielectric_constant": 4.49, "static_dielectric_constant": 21.9, "mean_born_charges_e": {"Hf": 4.93, "Mg": 2.16, "N": -3.16, "O": -2.5, "Sr": 2.66, "Zr": 4.97}}, "notes_on_the_results": {"remarks": ["1 of the 6 melts showed Bragg peaks at first, and ended amorphous only when cooled again, faster."]}, "run_times": ["r²SCAN+rVV10 relaxation, perturbation theory with a field and Allen–Feldman sums in our DFT code, 6 runs (99 to 104 atoms): 725 to 832 s each on 16 vCPUs (AMD EPYC)."]}